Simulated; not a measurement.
{"formula": "Sc2Mn3Ru", "space_group": "C2/m", "property": "Mössbauer parameters", "of": {"nucleus": "99Ru"}, "method": {"name": "r²SCAN", "program": "our DFT code", "known_error": "In our tests its isomer shifts missed 11 measured ones by 0.06 mm/s on average, of a range of 1.9."}, "notes": ["The parameters are for atoms at rest. Velocities are for the γ ray of 89.4 keV. The coupling is eQVzz, for the excited level's tabulated quadrupole moment Q of +231 mb (Stone, IAEA, INDC(NDS)-0833, 2021).", "The hyperfine field rests on the calculated magnetic order, leaves out its orbital and dipolar parts, which can be as large, and isn't given as a value. In our tests on two oxides, with parallel spins, it was 0.9 and 2.9 times the measured one.", "The isomer shift is against Ru metal, from the density at the nucleus by a straight line that is fitted to the measured shifts of 11 sites. Four of those are complex ions, which we calculated in salts of our own choice. We haven't compared this nucleus's calculated couplings with measured ones.", "The gradients are those of the magnetic state, whose order, uneven filling of the orbitals or slight distortion can give a site a gradient or an asymmetry that the structure's symmetry forbids.", "The remaining notes are on the crystal's structure and ground state.", "r²SCAN can give a metal moments that are too large, or that the real one lacks, and can choose the wrong order.", "r²SCAN's large moments on Mn made several metals' volumes over 5% too large in our tests."], "values": {"sites": {"Ru": {"isomer_shift_mm_per_s": 0.08, "quadrupole_coupling_mm_per_s": -0.45, "Vzz_1e21_V_per_m2": -5.86, "asymmetry": 0.79, "Vzz_axis": "at 37° to its shortest bond (to Mn)", "contact_hyperfine_field_T": null}}}, "structure": {"cell": {"a": 8.57, "b": 5.281, "c": 5.224, "beta": 124.06}, "sites": [["Sc", "4i", 0.3722, 0, 0.6222], ["Mn", "2a", 0, 0, 0], ["Mn", "4e", 0.25, 0.25, 0], ["Ru", "2c", 0, 0, 0.5]], "relaxed_in": "r²SCAN", "starting_structure": "a calculated one from the Alexandria database"}, "ground_state": {"method": "r²SCAN", "program": "our DFT code", "energy_above_hull_meV_per_atom": 3, "magnetic_order": "ferrimagnetic"}, "repeats": [{"of": "a Mössbauer calculation", "report": ["Where the record gives no value, any figure that this repeat has for it isn't a value either.", "Mössbauer parameters of ⁹⁹Ru, by VASP in r²SCAN, for the crystal at rest. Every atom is held where it was in our DFT code's calculation of the quadrupole splitting.", "Ru: quadrupole coupling eQVzz −0.52 mm/s, from Vzz = −6.71 at 36° to its shortest bond (to Mn) and η = 0.76.", "Vzz is in 10²¹ V/m², and the coupling is for Q = +231 mb, which is the excited level's.", "By ABINIT in r²SCAN, with every atom held where it was in our DFT code's calculation, the isomer shift of ⁹⁹Ru is +0.05 mm/s at Ru. ABINIT freezes the core electrons, so it has a straight-line calibration of its own, which misses 11 measured sites by 0.06 mm/s on average.", "ABINIT's shift is for our DFT code's structure, and comes from a line of its own, fitted to nearly the same measured crystals. The number of sites follows from the structure, which the repeat holds, so it isn't checked."]}], "notes_on_the_results": {"notes": ["At Ru the calculation gives a contact hyperfine field of −12.9 T, counted as positive along the crystal's net spin moment.", "By Löwdin's projections, Ru's d orbitals hold 7.65 electrons, and dxy + dx²−y² − (dxz + dyz)/2 − dz² is +0.04, with z along the axis of Vzz. These counts move charge from anions to cations, so they compare only between sites with like neighbours, and to about 0.03 electron. A positive imbalance makes Vzz more positive, but uneven p orbitals, which aren't counted, often outweigh it."]}, "run_times": {"this_property": ["Our DFT code, r²SCAN single point with electric field gradients, 2 runs (6 atoms, spin-polarised): 61 s (1,872 k-points) and 1.8 min (16×16×16 k-mesh) on 16 vCPUs (AMD EPYC).", "Our DFT code, r²SCAN single point (6 atoms, 10×10×10 k-mesh, spin-polarised): 43 s on 16 vCPUs (AMD EPYC).", "Together these used 57 vCPU-minutes."]}}